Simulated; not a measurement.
{"formula": "Cu5O4(PO4)2", "space_group": "P-1", "property": "refractive index and optical absorption", "method": {"name": "r²SCAN by independent particles, moved to HSE06's gap, without excitons, local fields, phonons or spin–orbit coupling", "program": "dft", "known_error": "We have no test on magnets, and in our tests on 54 other crystals with direct gaps over 1.2 eV, it missed the refractive index measured below the gap by 3% on average."}, "notes": ["HSE06 can hold up moments and open a false gap in a compound of more than divalent copper that is really a metal.", "The onsets share the error of HSE06's gap. In our tests on nine magnetic oxides of copper, HSE06's gap was always wider than the measured one, by 1.4 eV on average.", "The remaining notes are on the crystal's structure and ground state.", "r²SCAN can choose the wrong magnetic order, or give one to a crystal that really has none."], "caution": "Some of these results are doubtful; see the notes after them.", "values": {"refractive_index_at_long_wavelengths": 2.69, "electronic_permittivity": 7.23, "refractive_index_at_589_nm": 3.8, "refractive_index_at_589_nm_by_polarisation": {"at 20° from a": 3.08, "at 29° from c": 3.59, "at 41° from b": 4.58}, "birefringence_at_long_wavelengths": 0.648, "birefringence_at_589_nm": 1.501, "abbe_number": null, "onset_of_direct_absorption_at_1_per_μm_eV": 1.74, "onset_above_band_gap_eV": 0.03, "onset_of_direct_absorption_at_10_per_μm_eV": 1.84, "direct_absorption_at_589_nm_per_μm": 9.6, "efficiency_of_an_ideal_solar_cell_0.5_μm_thick_by_direct_absorption_percent": 27.5}, "structure": {"cell": {"a": 4.507, "b": 5.835, "c": 8.142, "alpha": 75.48, "beta": 85.38, "gamma": 85.49}, "sites": [["Cu", "1a", 0, 0, 0], ["Cu", "1b", 0, 0, 0.5], ["Cu", "1c", 0, 0.5, 0], ["Cu", "2i", 0.0575, 0.5439, 0.3287], ["P", "2i", 0.4948, 0.1676, 0.2329], ["O", "2i", 0.1193, 0.2843, 0.8652], ["O", "2i", 0.1569, 0.3173, 0.5198], ["O", "2i", 0.3007, 0.41, 0.1778], ["O", "2i", 0.2761, 0.9737, 0.3005], ["O", "2i", 0.289, 0.7978, 0.6429], ["O", "2i", 0.3436, 0.8475, 0.9374]], "relaxed_in": "r²SCAN", "starting_structure": "a calculated one from the Alexandria database"}, "ground_state": {"method": "r²SCAN", "program": "dft", "energy_above_hull_meV_per_atom": 92, "magnetic_order": "antiferromagnetic"}, "notes_on_the_results": {"notes": ["Every transition is moved up by 1.24 eV, which makes the least direct gap 1.74 eV, as in HSE06. The band gap in HSE06 is 1.71 eV, and without phonons nothing is absorbed between the two.", "The transition across r²SCAN's least direct gap is weak: its Kane energy 2|p|²/m is 0.03 eV, as a mean over polarisations. No transition at that point up to 3.0 eV higher has a mean Kane energy of 1 eV. But absorption is strong just above that gap, so the transition across the least direct gap doesn't describe the edge.", "The polarisations' onsets lie close together: their spread, from where one reaches 1 per μm to where all do, is 0.04 eV.", "Up to 9 eV, the mean ε₂, smoothed, has peaks of 10 at 2.3 eV and 9.3 at 3.0 eV.", "Light of 589 nm lies above the direct gap, so the index there is the real part of a complex one, which we haven't tested and which can change fast with the wavelength. The mean index doesn't rise from 656 nm to 486, where it is 3.26 and 3.16, so it has no Abbe number.", "Sunlight (AM1.5G) offers 22.3 mA/cm² above the band gap of 1.71 eV, of which a film 500 nm thick on a mirror, with no reflection at its front, absorbs 21.3. With only the radiative loss of a perfect absorber with that gap, a film's efficiency would be 27.5%. That is as uncertain as the absorption near the edge.", "The shift exceeds the gap that it corrects, so the strength of the absorption near the edge is uncertain. Where that absorption is strong, the index is uncertain too, even at long wavelengths. In a magnet one shift for all transitions is crude, and those within an ion's own shell, which colour many such crystals, are missing. Local fields, which are strong in a molecule or a molecular ion, would lower the index most along its bonds, and can halve the birefringence.", "The remaining notes are on the crystal's structure and ground state.", "Without a U, the gap in r²SCAN of a compound with moments on an open d shell can be several times too narrow."]}, "run_times": {"this_property": ["HSE06 single point with band energies (38 atoms, 24 k-points, bands at 8 k-points, spin-polarised): 18 min on 32 vCPUs (Intel Xeon).", "r²SCAN single point with independent-particle optics, 2 runs (38 atoms, 96 k-points, spin-polarised): 1.9 min (1 k-point for the optics, 43 empty bands) and 2.3 h (97 empty bands) on 16 vCPUs (Intel Xeon).", "Together these used 47 vCPU-hours."]}}